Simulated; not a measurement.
{"step": "Al(CH3CH(CH2)CH3)2(N(CH3)2)* → Al(CH3CH(CH2)CH3)(N(CH3)2)* + CH3CH(CH2)CH3*", "abbreviations": {"CH3CH(CH2)CH3": "isobutyl, C4H9"}, "face": "Al₃Ti(110)", "about": "Part of a network of reactions for the thermal atomic layer deposition of Al3Ti on itself. The slab was cut from the crystal at rev-vdW-DF2's lattice (a = 3.833, c = 8.610 Å), and is 8.1 Å thick, with its lowest 57% of atoms held and Al outermost. In rev-vdW-DF2 it had the lowest surface energy of 23 endings of 9 low-index faces that aren't polar, each in its smallest cell, at chemical potentials midway between those of the film's equilibria with its two neighbouring solids. In rev-vdW-DF2's tests of this slab with Cl, CO and an adatom, a finer k-mesh than the energies' moved an energy of adsorption by up to 0.03 eV (1.9%), a wider cell (where the site was the same) by 0.007 eV (0.5%), and more held layers by 0.07 eV (4.5%), where the percentages are of those energies' mean size.", "method": "Plane-wave PAW DFT in our DFT code. rev-vdW-DF2 made the structures and vibrations, from starts that learned potentials proposed, and r²SCAN+rVV10, optB88-vdW and RPBE are single points on those structures. optB88-vdW is close kin to rev-vdW-DF2, so their agreement shows little, and RPBE has no dispersion, so it binds large fragments too weakly. A star marks what is adsorbed. Each fragment is alone in its cell on a clean face, where a film that grows is crowded and rough. Energies are electronic, with no zero-point energy unless they say so. The slab is Al88Ti24, with its lowest 64 atoms held, in a cell of 1.87 nm² by 27.5 Å, with a dipole correction. Its k-mesh is 2×2 shifted for structures and 2×2 shifted for energies, which are extrapolated from a Gaussian smearing of 0.2 eV. Each energy had a search for lower electronic states. rev-vdW-DF2's also tested for a magnet, and the other methods have spin only where it found one. Wavenumbers are with the slab held still, so by the reduced mass the stretch of a bond to one of its atoms is too low, by up to about half where that atom is much the lighter. Reactants and products are each at their lowest found, and apart, from runs that aren't among those timed here. Free molecules and solids were relaxed in rev-vdW-DF2 too, in cells and meshes of their own, and each method has one cutoff for them and the slab. Atoms count as bonded within 1.22 times the sum of their covalent radii plus 0.1 Å, and hollows of different stacking aren't told apart.", "search": "The learned potential PET-MAD began 18 scans and 40 guesses with the bonds half made, and refined the lowest, which it also tried at 24 other places. Another learned potential climbed from 32 copies of the lowest tops. DFT tried 3 of the lowest paths, and a lower one may exist. Moves between sites and conformers are taken to be faster than the step. One calculator jumped between all these structures, which is the likely cause of any warning on its trajectory's energy.", "known_errors": ["Against 15 barriers of small molecules on Ru, Rh, Ir and NiAl, derived from measurements (three are those of functionals that match molecular beams, one of them RPBE), the mean absolute error was 0.41 eV (46% of the mean size) in rev-vdW-DF2, 0.50 (55%) in r²SCAN+rVV10, 0.35 (39%) in optB88-vdW and 0.16 (18%) in RPBE. On average rev-vdW-DF2 put the 7 from the gas 0.56 eV (77%) too low, the 5 splittings on the surface 0.29 eV (31%) too low and the 3 recombinations 0.28 eV (22%) too high. In rev-vdW-DF2, 29 differences between them of over 0.2 eV (0.87 on average) were 58% off, and 86% had the right sign. So rev-vdW-DF2 missed our pass mark (0.2 eV and 25%, with differences under 50% off and 85% right in sign). RPBE met it. Trends between faces are barely tested. No measured case had a halogen, a precursor or a large ligand, or was on Mo or a silicide.", "In all 26 whole reactions that were checked against tabulated enthalpies (of metal halides, carbonyls and RuO₄), all four methods put the way from the gaseous precursor to the film too far uphill, by a mean 1.6 to 1.9 eV a molecule (47% to 57% of the mean size). Their spread doesn't show this error, and how it's shared among the steps is unknown.", "A random 162 steps were searched again on PET-MAD alone, about three times as hard and from another seed. In rev-vdW-DF2 its top was over 0.1 eV lower (about 14% of a typical barrier) in 24, and that much higher in 11. Only 10 of the lower ones were converged saddles that lead to the products, and those were at most 0.5 eV lower.", "As a test of the program alone, VASP made r²SCAN+rVV10 single points on the same structures for 1099 steps of smaller fragments without spin. Its barriers differed from our DFT code's by a mean 0.004 eV (0.6% of their mean size), and by at most 0.03."], "outcome": "The top is a saddle that was converged on DFT's forces, with a negative curvature along its mode. DFT relaxations from its two sides gave the structures before and after it. Those could stop at 0.05 eV/Å, so either may be a shelf and no true minimum.", "top_above_the_reactants_eV": {"rev-vdW-DF2": 0.07, "r²SCAN+rVV10": 0.05, "optB88-vdW": 0.1, "RPBE": 0.13, "range": "0.08 eV, of values near zero (0.05 eV without RPBE)"}, "top_above_the_free_molecule_eV": {"rev-vdW-DF2": -1.8, "r²SCAN+rVV10": -1.9, "optB88-vdW": -1.86, "RPBE": -0.09, "range": "1.81 eV, 128% of their mean size (0.10 eV without RPBE)", "signs": "agree"}, "reaction_energy_eV": {"rev-vdW-DF2": -0.3, "r²SCAN+rVV10": -0.3, "optB88-vdW": -0.25, "RPBE": -0.52, "range": "0.27 eV, 79% of their mean size (0.05 eV without RPBE)", "signs": "agree"}, "rates": {"about": "By transition-state theory, at kT/h over the highest in free energy of the top and the two sides, with no tunnelling, diffusion or count of equivalent paths. Where two fragments meet, a constant is per site, and is to be multiplied by both coverages. The adsorbate's atoms vibrate harmonically on a rigid slab, with imaginary modes and those under 50 cm⁻¹ raised to that, which understates the entropy of what is loosely bound.", "°C": [200, 300, 400], "forward": {"rev-vdW-DF2_zero_point_change_to_the_top_eV": 0.0, "rev-vdW-DF2_prefactor_over_the_top_at_300_°C_per_s": "1.3e+12", "log10_rate_constant_per_s": {"rev-vdW-DF2": [11.3, 11.5, 11.6], "r²SCAN+rVV10": [11.5, 11.6, 11.7], "optB88-vdW": [11.0, 11.2, 11.4], "RPBE": [10.7, 11.0, 11.2], "range": [0.8, 0.6, 0.5], "range_without_RPBE": [0.5, 0.4, 0.3]}}, "backward": {"rev-vdW-DF2_zero_point_change_to_the_top_eV": 0.04, "rev-vdW-DF2_prefactor_over_the_top_at_300_°C_per_s": "2.8e+11", "log10_rate_constant_per_s": {"rev-vdW-DF2": [7.1, 7.8, 8.4], "r²SCAN+rVV10": [7.3, 8.0, 8.5], "optB88-vdW": [7.4, 8.0, 8.5], "RPBE": [4.1, 5.4, 6.3], "range": [3.3, 2.6, 2.2], "range_without_RPBE": [0.3, 0.2, 0.1]}}, "from_the_gas": {"about": "Of an ideal gas that is trapped at every collision, and then either leaves or takes this step, on 15 sites a nm².", "collisions_per_site_and_s_at_10_Pa": [5900.0, 5400.0, 5000.0], "log10_chance_per_collision": {"rev-vdW-DF2": [0.0, 0.0, 0.0], "r²SCAN+rVV10": [0.0, 0.0, 0.0], "optB88-vdW": [0.0, 0.0, 0.0], "RPBE": [-7.0, -7.1, -7.0], "range": [7.0, 7.1, 7.0], "range_without_RPBE": [0.0, 0.0, 0.0]}}}, "in_rev-vdW-DF2": {"apart": {"Al(CH3CH(CH2)CH3)2(N(CH3)2)*": "Al to 1 Al; N to 1 Al", "Al(CH3CH(CH2)CH3)(N(CH3)2)*": "Al to 4 Al and 1 Ti; N to 1 Al", "CH3CH(CH2)CH3*": "C to 1 Al"}, "along_the_path": {"before": {"eV_against_the_top_on_the_structures_mesh": -0.03, "parting_Al1–C2_Å": 2.03, "bonded": "Al to 2 Al and 1 Ti; N to 1 Al"}, "top": {"eV_against_the_top_on_the_structures_mesh": 0.0, "parting_Al1–C2_Å": 2.1, "bonded": "Al to 2 Al and 1 Ti; N to 1 Al"}, "after": {"eV_against_the_top_on_the_structures_mesh": -0.29, "parting_Al1–C2_Å": 3.19, "bonded": "Al to 4 Al and 1 Ti; C to 1 Al; N to 1 Al"}}, "at_the_top": {"bonds_to_the_slab_Å": {"Al1–Al(s)": [2.8, 2.96], "Al1–Ti(s)": [3.1], "N32–Al(s)": [2.01]}, "own_bonds_Å": {"Al1–C2": 2.1, "C2–C5": 1.55, "C5–C7": 1.53, "C5–C11": 1.53, "Al1–C15": 2.02, "C15–C18": 1.54, "C18–C20": 1.53, "C18–C24": 1.53, "Al1–N32": 2.03, "C28–N32": 1.48, "N32–C33": 1.48}, "bader_charge_e": -0.66, "bader_charges_e": {"Al1": 1.83, "C2": -0.74, "C5": 0.07, "C7": 0.02, "C11": 0.02, "C15": -0.67, "C18": 0.09, "C20": 0.02, "C24": 0.02, "C28": 0.29, "N32": -1.49, "C33": 0.29}, "work_function_eV": {"clean": 4.31, "with_it": 4.0}, "d_band_centre_of_the_bonded_atoms_when_clean_eV": 1.23, "largest_move_of_a_slab_atom_Å": 0.21, "wavenumbers_cm-1": "41i 41 44 55 59 70 88 94 99 122 138 174 178 197 208 218 241 247 248 265 277 283 290 312 326 344 369 386 400 405 452 474 526 563 595 648 797 807 878 891 896 924 926 942 944 979 999 1017 1044 1052 1074 1090 1136 1145 1147 1153 1163 1189 1194 1198 1288 1295 1309 1329 1343 1344 1359 1361 1373 1375 1384 1410 1417 1423 1429 1432 1437 1439 1441 1442 1446 1449 1452 1455 2797 2844 2861 2886 2891 2895 2912 2915 2917 2920 2922 2927 2937 2952 2974 2978 2982 2983 2985 2987 2991 2993 2996 3001", "structure_Å": "Al1 0.00 0.00 1.80; C2 1.89 0.35 2.66; H3 2.61 -0.46 2.45; H4 1.47 0.08 3.65; C5 2.69 1.66 2.87; H6 3.15 1.97 1.91; C7 3.86 1.41 3.83; H8 4.52 0.62 3.46; H9 4.47 2.33 3.96; H10 3.49 1.11 4.83; C11 1.83 2.83 3.34; H12 2.45 3.72 3.51; H13 1.06 3.10 2.60; H14 1.32 2.59 4.29; C15 -1.38 1.14 2.72; H16 -0.88 2.13 2.82; H17 -2.19 1.33 1.98; C18 -2.05 0.82 4.07; H19 -2.67 -0.09 3.95; C20 -3.00 1.96 4.47; H21 -2.45 2.90 4.61; H22 -3.76 2.13 3.69; H23 -3.53 1.73 5.41; C24 -1.04 0.57 5.19; H25 -0.37 -0.28 4.95; H26 -1.54 0.34 6.14; H27 -0.40 1.45 5.35; C28 0.88 -2.68 2.79; H29 0.99 -2.34 3.84; H30 0.70 -3.77 2.80; H31 1.82 -2.49 2.26; N32 -0.25 -1.99 2.13; C33 -1.49 -2.34 2.86; H34 -1.40 -2.08 3.93; H35 -2.35 -1.80 2.44; H36 -1.69 -3.42 2.78; Ti(s) -0.30 0.05 -1.28; Al(s) 2.05 0.81 0.07; Al(s) -0.50 -2.43 0.18"}}, "notes": ["Whatever has over nine atoms other than H is in a wider cell than the rest. Each energy is taken against its own cell's clean slab.", "No barrier was sought between the gas and its adsorbed state."], "run_times": ["a search for a fragment's poses with the learned potential PET-MAD (148 atoms): 1,116 s on 16 vCPUs (Intel Xeon).", "a search for a step's saddles with the learned potential PET-MAD (148 atoms): 1,843 s on 16 vCPUs (AMD EPYC).", "rev-vdW-DF2 search for a saddle and its ends in our DFT code, with the learned potential PET-MAD choosing the steps, 2 runs (148 atoms): 791 to 1,212 s each on 16 vCPUs (AMD EPYC, Intel Xeon).", "rev-vdW-DF2 relaxation of a slab in our DFT code (112 atoms): 39 s on 16 vCPUs (AMD EPYC).", "rev-vdW-DF2 single point on a slab in our DFT code, with a search for lower electronic states, 3 runs (112 to 148 atoms): 21 to 369 s each on 16 vCPUs (AMD EPYC, Intel Xeon).", "r²SCAN+rVV10 single point on a slab in our DFT code, with a search for lower electronic states, 2 runs (112 to 148 atoms): 113 to 121 s each on 16 vCPUs (AMD EPYC).", "optB88-vdW single point on a slab in our DFT code, with a search for lower electronic states, 2 runs (112 to 148 atoms): 41 to 108 s each on 16 vCPUs (AMD EPYC, Intel Xeon).", "RPBE single point on a slab in our DFT code, with a search for lower electronic states, 2 runs (112 to 148 atoms): 27 to 40 s each on 16 vCPUs (AMD EPYC, Intel Xeon).", "searches for saddles and their ends with a learned potential, and not DFT (148 atoms): 27 s on one shared H100.", "rev-vdW-DF2 force constants of an adsorbate by finite differences in our DFT code, 6 runs (148 atoms): 790 to 2,619 s each on 16 vCPUs (AMD EPYC, Intel Xeon)."]}